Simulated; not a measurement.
{"formula": "Li2CuP4O12", "space_group": "P-1", "property": "magnetic ground state among collinear orders", "method": {"name": "r²SCAN+U (U = 3 eV on Cu)", "program": "dft", "known_error": "It can choose the wrong order, or give one to a crystal that really has none, and on three antiferromagnets of divalent Cu in our tests, r²SCAN with a U made the strongest coupling 1.3 to 1.9 times the measured one. Its competing phases and elements may have used any of our builds. Put on one zero, their energies agreed within 0.13 meV per atom in nine of ten, but about one magnetic run in fifty ended in another state."}, "notes": ["The moments are spins alone, and a site's is that within a sphere whose radius is about 0.4 of its atom's shortest bond.", "A label such as O1 counts that element's sites, in the structure's order.", "In our tests on ten oxides and oxychlorides of divalent Cu, the gap in r²SCAN with a U missed measured ones by 0.4 eV on average, and was from 1.0 too narrow to 0.4 too wide."], "caution": "Some of these results are doubtful; see the notes after them.", "structure": {"cell": {"a": 5.173, "b": 6.907, "c": 7.049, "alpha": 107.78, "beta": 94.54, "gamma": 107.15}, "sites": [["Li", "2i", 0.3427, 0.2766, 0.4336], ["Cu", "1a", 0, 0, 0], ["P", "2i", 0.1349, 0.5777, 0.7706], ["P", "2i", 0.3322, 0.7916, 0.2068], ["O", "2i", 0.0345, 0.2742, 0.2014], ["O", "2i", 0.0586, 0.661, 0.2643], ["O", "2i", 0.2811, 0.9913, 0.1898], ["O", "2i", 0.3018, 0.5623, 0.6099], ["O", "2i", 0.3307, 0.6396, 0.983], ["O", "2i", 0.4169, 0.1777, 0.6586]], "relaxed_in": "r²SCAN+U (U = 3 eV on Cu)", "starting_structure": "a calculated one from the Alexandria database"}, "values": {"magnetic_order": "ferromagnetic", "kind_of_order_is_decided_in_this_method": false, "net_moment_μB_per_formula_unit": 1.0, "magnetisation_T": 0.052, "site_moments_μB": {"Cu": 0.74, "O1": 0.04, "O3": 0.05}, "list_of_orders": [{"order": "spins opposed in all of the Cu–Cu pairs at 5.17 Å, none at 6.91 Å and all at 7.05 Å", "energy_meV_per_magnetic_atom": -0.1}, {"order": "spins opposed in all of the Cu–Cu pairs at 5.17 Å, none at 6.91 Å and none at 7.05 Å", "energy_meV_per_magnetic_atom": -0.1}, {"order": "spins opposed in none of the Cu–Cu pairs at 5.17 Å, none at 6.91 Å and all at 7.05 Å", "energy_meV_per_magnetic_atom": 0.0}, {"order": "spins opposed in none of the Cu–Cu pairs at 5.17 Å, all at 6.91 Å and none at 7.05 Å", "energy_meV_per_magnetic_atom": 0.0}, {"order": "parallel spins", "energy_meV_per_magnetic_atom": 0}]}, "ground_state": {"method": "r²SCAN+U", "program": "dft", "energy_above_hull_meV_per_atom": 12}, "notes_on_the_results": {"notes": ["By their coarse meshes of k-points, the list's energies can be several meV off.", "The lowest orders that were compared lie within 1 meV per magnetic atom of each other, so in this method the crystal would order only below about 10 K, if at all, unless other pairs of spins couple more strongly.", "The magnetic order is undecided, since the lowest states are too close to rank with confidence. One of them has opposed spins and no net moment, and the values are for another.", "No state is clearly lower than this one, of those found from nine collinear starts. The list's distances and energies, per Cu, are from rougher runs with fewer k-points, on the structure relaxed from parallel spins. With the full k-points, and relaxed only where that promised a gain, the best other state lies 0.1 meV per Cu lower. That is so slight that parallel spins are shown by convention. The gap depends on the order: in r²SCAN+U and on the same k-points, another state, with opposed spins and no net moment, has a gap that is 0.07 eV wider. In the rougher runs, an opposed order at 0.0 meV per Cu has a gap in r²SCAN+U that is 0.12 eV wider than parallel spins'. The list leaves out further states, from 0.0 up.", "The electrons with a U may settle in several states, and this is the lowest that a search found in this cell."]}}